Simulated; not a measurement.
{"formula": "C6H4CoN4O2", "space_group": "P2_12_12_1", "property": "band gap", "method": {"name": "HSE06, without phonons or spin–orbit coupling", "program": "dft", "known_error": "In our tests on 44 magnetic insulators of 3d metals, HSE06 missed the measured gap, mostly an edge of absorption, by 0.7 eV on average, and was usually too wide."}, "notes": ["Excitations within a partly filled d shell can absorb light far below this gap.", "Coordinates of k are in the reciprocal axes of the conventional cell.", "The remaining notes are on the crystal's structure and ground state.", "r²SCAN makes azides too stable beside N₂. So an azide can seem stable though the real one would release energy by giving off N₂.", "r²SCAN+rVV10 can choose the wrong magnetic order, or give one to a crystal that really has none."], "caution": "The crystal's structure or ground state is in some doubt; see the notes after the results.", "values": {"band_gap_eV": 3.79, "gap_type": "indirect, but nearly direct", "valence_top_at": "Γ", "conduction_bottom_at": "zone-boundary point k = (0.5, 0, 0.5)", "least_direct_gap_eV": 3.8, "least_direct_gap_at": "zone-boundary point k = (0, 0, 0.5)"}, "structure": {"cell": {"a": 5.948, "b": 9.765, "c": 12.542}, "sites": [["Co", "4a", 0.1901, 0.1797, 0.4924], ["C", "4a", 0.0214, 0.5411, 0.4873], ["C", "4a", 0.0599, 0.6431, 0.8144], ["C", "4a", 0.0532, 0.609, 0.698], ["C", "4a", 0.0991, 0.0125, 0.8391], ["C", "4a", 0.178, 0.6384, 0.5179], ["C", "4a", 0.1967, 0.6718, 0.6251], ["O", "4a", 0.0935, 0.0912, 0.6281], ["O", "4a", 0.2123, 0.7217, 0.846], ["N", "4a", 0.1151, 0.6853, 0.0743], ["N", "4a", 0.1125, 0.9773, 0.9421], ["N", "4a", 0.1383, 0.6739, 0.1697], ["N", "4a", 0.1616, 0.6606, 0.2596], ["H", "4a", 0.0031, 0.5105, 0.4047], ["H", "4a", 0.2097, 0.9598, 0.7843], ["H", "4a", 0.18, 0.2548, 0.153], ["H", "4a", 0.2159, 0.3151, 0.9579]], "relaxed_in": "r²SCAN+rVV10", "starting_structure": "a measured one from the Crystallography Open Database"}, "ground_state": {"method": "r²SCAN+rVV10", "program": "dft", "energy_above_hull_meV_per_atom": 276, "band_gap_eV": 1.65, "magnetic_order": "antiferromagnetic"}, "notes_on_the_results": {"notes": ["The remaining notes are on the crystal's structure and ground state.", "Its volume ends 6% smaller than in the measured structure from which it began."]}, "run_times": {"this_property": ["HSE06 single point with band energies (68 atoms, 18 k-points, bands at 7 k-points, spin-polarised): 3.1 min on 32 vCPUs (AMD EPYC)."]}}